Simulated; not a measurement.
{"material": "amorphous Si₈₀B₂₀ oxynitride with 69% N", "family": "silicate glasses and oxynitrides", "design": {"base": "Si", "second": "B", "second_percent": 20, "third": null, "third_percent": 0, "fourth": null, "fourth_percent": 0, "nitrogen": 69}, "nominal_atomic_percent": {"B": 8.29, "N": 40.4, "O": 18.15, "Si": 33.16}, "method": "The learned potential PET-MAD-S 1.6 cooled 6 melts of about 99 atoms (starting temperature 3900 to 4300 K) at 110 to 120 K/ps, with its pressure corrected to DFT's, to 45% of their starting temperature, and then to 300 K in a few ps. r²SCAN+rVV10 then relaxed each glass's atoms and volume at 0 K. Springs kept the hot anions from pairing. So fast a quench leaves more disorder than a real glass has, and the composition may really crystallise or unmix. VASP then calculated the cells in r²SCAN+rVV10 at one k-point, without spin. A cell counts as relaxed if no force is over 0.15 eV/Å. A learned potential proposes how the ions follow a strain or a field, and directions in which it slides are pinned. That can leave one cell's modulus a fifth too high. The moduli are Voigt's averages, an upper bound. Neighbours are counted within 1.32 times the cation's usual distance to its three nearest anions, and their means are over the cations. The mean bond length averages each kind of bond's median. The formation energy is from the elements' crystals and molecules, whose runs had their own cutoff and k-meshes, with no correction. The electrons' responses are plain r²SCAN's. The spectrum is of independent electrons on a finer mesh, with the empty bands raised by HSE06's shift. Tauc's line is fitted where α is 30,000 to 200,000 per cm, and no gap is given where it ends well below the cells' lowest transitions. The index is at 633 nm, from ε∞ in a finite field, with that spectrum's dispersion.", "check_against_measurements": {"summary": "Against measurements on dense films and bulk glasses of oxides and oxynitrides, this method's mean error, and its root-mean-square error in a change, were: density 1% low and 5% (45 cases); Young's modulus 18% low and 21% (29 cases); index 1% high and 3% (34 cases); dielectric constant κ 3% low and 37% (76 cases); Tauc gap 13% low and 23% (31 cases, and 1 with no value). Over amorphous materials of all sorts, they were 1% high and 2% for 50 bond lengths, and 1% high and 13% for 53 coordination numbers. No formation energy or thermal conductivity was compared.", "properties": {"density": {"bar": "met", "least_change_taken_as_resolved": "12%"}, "Young's modulus": {"bar": "missed, with an error in a change of 21% (23% among films), against a bar of 11% and 64% for predicting no change", "least_change_taken_as_resolved": "26%"}, "refractive index": {"bar": "missed, with an error in a change of 4.1% among films, against a bar of 3.5% and 19% for predicting no change", "least_change_taken_as_resolved": "7%"}, "dielectric constant κ": {"bar": "missed, with an error in a change of 37% (45% among films), against a bar of 15% and 90% for predicting no change", "least_change_taken_as_resolved": "57%"}, "Tauc gap": {"bar": "missed, with an error in a change of 23%, against a bar of 9% and 39% for predicting no change", "least_change_taken_as_resolved": "26%"}, "mean bond length": {"bar": "missed, with an error in a change of 2.7% among films, against a bar of 2% and 22% for predicting no change", "least_change_taken_as_resolved": "4%"}, "mean coordination number": {"bar": "missed, with an error in a change of 13% (15% among films), against a bar of 10% and 69% for predicting no change", "least_change_taken_as_resolved": "17%"}}}, "caution": "Some of these results are doubtful; see the notes after them.", "density_g_per_cm3": {"mean": 2.785, "standard_error": 0.025, "cells": 6}, "youngs_modulus_gpa": {"mean": 190.481, "standard_error": 3.333, "cells": 6}, "refractive_index": {"mean": 1.872, "standard_error": 0.011, "cells": 4}, "static_dielectric_constant": {"mean": 6.933, "standard_error": 0.197, "cells": 4}, "tauc_gap_ev": {"mean": 4.764, "standard_error": 0.088, "cells": 4}, "mean_coordination": {"mean": 3.81, "standard_error": 0.007, "cells": 6}, "mean_bond_length_angstrom": {"mean": 1.672, "standard_error": 0.001, "cells": 6}, "formation_energy_ev_per_atom": {"mean": -1.518, "standard_error": 0.005, "cells": 6}, "reuss_lower_bound_on_youngs_modulus_gpa": 185.765, "neighbours": {"B": {"N": {"number": 2.449, "median_distance_angstrom": 1.46}, "O": {"number": 0.51, "median_distance_angstrom": 1.378}}, "N": {"B": {"number": 0.498, "median_distance_angstrom": 1.46}, "Si": {"number": 2.502, "median_distance_angstrom": 1.74}}, "O": {"B": {"number": 0.231, "median_distance_angstrom": 1.378}, "Si": {"number": 1.787, "median_distance_angstrom": 1.628}}, "Si": {"N": {"number": 3.045, "median_distance_angstrom": 1.74}, "O": {"number": 0.975, "median_distance_angstrom": 1.628}}}, "spectrum": {"note": "Near and below the gap it includes the defect states that so fast a quench leaves.", "photon_energy_ev": [3.8, 4.3, 4.8, 5.3, 5.8, 6.3, 6.8, 7.3, 7.8], "epsilon_2": [0.0, 0.007, 0.051, 0.144, 0.384, 0.66, 1.053, 1.619, 2.118]}, "notes_on_the_results": {"known_limit": "Over the 6 cells of amorphous Si₈₀B₂₀ oxynitride with 69% N, 3 of the 49 B atoms have only two neighbours. The learned potential's fast quench often leaves such atoms, so boron's coordination here, and the properties that depend on it, needn't be a real glass's.", "remarks": ["HSE06's highest filled and lowest empty levels at Γ, which may be a defect's, lie 4.30, 4.72, 4.12, 4.63 eV apart in the cells. It puts the six levels on each side of the gap 0.92 eV further apart, on average, than r²SCAN does.", "Tauc's line is fitted to the cells' mean r²SCAN spectrum of independent electrons, raised by that much, where α is 30,000 to 200,000 cm⁻¹. α first reaches 10,000 cm⁻¹ at 4.95 eV and 100,000 cm⁻¹ at 6.35 eV.", "The cells' own indices are 1.869, 1.902, 1.851, 1.867, and those cells' mean density is 2.786 g/cm³."]}, "run_times": ["melt and quench on the learned potential PET-MAD-S 1.6 (with VASP's single points, to correct its pressure), 6 runs (99 to 101 atoms): 4,828 to 7,001 s each on 4 vCPUs (AMD EPYC).", "r²SCAN+rVV10 relaxation in VASP, 6 runs (99 to 101 atoms): 240 to 465 s each on 16 vCPUs (AMD EPYC).", "r²SCAN response to a field in VASP, 4 runs (99 to 101 atoms): 711 to 1,186 s each on 16 vCPUs (AMD EPYC).", "r²SCAN+rVV10 force constants in VASP, 4 runs (99 to 101 atoms): 324 to 720 s each on 16 vCPUs (AMD EPYC, Intel Xeon).", "r²SCAN+rVV10 elastic constants in VASP, 6 runs (99 to 101 atoms): 525 to 801 s each on 16 vCPUs (AMD EPYC, Intel Xeon).", "HSE06 levels in VASP, 4 runs (99 to 101 atoms): 52 to 141 s each on 16 vCPUs (AMD EPYC).", "r²SCAN optical spectrum in VASP, 4 runs (99 to 101 atoms): 275 to 393 s each on 16 vCPUs (AMD EPYC, Intel Xeon)."]}